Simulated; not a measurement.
{"what": "Modifying a surface, as before an etch: added HF, on bare Ge(100), with buckled dimers (p(2×2))", "coverage": "4 HF molecules in the cell, which is 3.1 per nm², or 1/2 for each (1×1) cell of the unreconstructed face", "series": "The coverage changes, through 1, 2, 4, 6 and 8 in the cell.", "method": "Plane-wave PAW DFT in our DFT code, with a smooth cutoff centred on 570 eV, a Γ-centred 3×3 mesh, a dipole correction, and Gaussian smearing of 0.02 eV, extrapolated to zero. Slabs and gases were relaxed in r²SCAN+rVV10. RPBE, rev-vdW-DF2 and HSE06 are single points on the r²SCAN+rVV10 structures and lattice, and of those only rev-vdW-DF2 has dispersion. The cell keeps the untreated lattice, so a modified layer can be strained. Energies have no zero-point, thermal or spin–orbit terms, and none is a barrier. Each slab's energy had a search for lower electronic states, spin-polarised ones included (a lighter one in HSE06). Each gas is the lowest of a few shapes, in each functional's own lowest spin, which needn't be the measured ground state.", "starting_surface": "Ge₅₆H₁₆, over 128.0 Å². The slab was cut from the bulk crystal, with 7 atomic layers and an H-capped back. The lowest 2 layers and their H are held. The p(2×2) buckling stands in for the real face's closely related c(4×2).", "search": "Basin hopping with short anneals, on the learned potentials PET-MAD-XS and PET-MAD-S (1.6), which have no spin, tried 9,861 structures, with the added atoms on the surface, in its bonds and beneath it. The lowest structures on like materials, from other starting surfaces and with other added elements were also tried here, first on a learned potential. The surface's own atoms could move, but none was added or lost. A structure didn't count if a molecule had come off (but for a hydride that hydrogen bonds hold), if two like added atoms had bonded, if one lay among the held atoms, or if it stood over 6 Å above the starting top. DFT calculated 16 of them and relaxed 6, with PET-MAD-S choosing the optimiser's steps. The lowest in this cell needn't be the real surface's form, nor one that it can reach.", "known_errors": "This kind's check against measurements passed for structures, and missed for energies and levels. In r²SCAN+rVV10, 25 bond lengths of adatoms on metals, Si and Ge were off by a mean 1.3% (0.03 Å), and the commonest site was right in all 30 layers, though for I on Ni(100) the lowest structure was a rebuilt one, and not the measured overlayer. It overbound H, O, Cl and I on metals by a mean 12% of the bond to the free atom (0.41 eV in 14 cases, against a mark of 8%), and by 28% in the four with a halogen. On those 14, rev-vdW-DF2 erred by 12% and RPBE by 5%. They take the lowest calculated coverage, which can be below the measured one. In r²SCAN+rVV10, eight changes of a work function, ionisation energy or electron affinity were off by a mean 38% (0.51 eV, against a mark of 25%), and 11 of 12 measured signs were right. The largest error was 87% (2.6 eV), for O on diamond, where the search found a rebuilt layer that the real surface needn't have. No binding energy was checked on a semiconductor. Against nine measured enthalpies of reactions among main-group gases, the bare electronic energies were off by a mean 2% (0.16 eV) in r²SCAN+rVV10, 8% in RPBE, 5% in rev-vdW-DF2 and 2% in HSE06. Against four of tungsten's fluorides, which also lack spin–orbit coupling, r²SCAN+rVV10 overbound by a mean 7% (0.9 eV). Removal energies haven't been checked against measurements, and aren't etch rates. They can jump by several eV between coverages, with how well the hole heals. Of about 1,600 whose remaining atoms another calculation also reached, a fifth were over 10% lower with the rest in its lowest known form. RPBE's removal energies can be far below the others'. In one test each on Si, TiN and HfO₂, relaxing the slabs in RPBE at its own volume raised them by 1, 5 and 19% (up to 0.65 eV), which closed under a fifth of that difference. A second search, twice as hard and from another seed, ended over 0.05 eV a cell above or below the first in 3 of 78 plain overlayers, and in 33 of 76 rebuilt layers. Those 33 differed by a median 3% of the mean reaction energy (0.04 eV), and four by over 10%. On the same structures and one k-point, VASP differed from our DFT code by a mean 0.7% in both 173 reaction energies (0.01 eV) and 100 removal energies (0.03 eV).", "lowest_structure_in_r²SCAN+rVV10": "The added atoms lie on the surface, and break none of its back bonds. Still whole: 0 of the 4 HF.", "reaction_energies_eV (negative is downhill)": [{"reaction": "HF(g) → HF(surface, split or whole)", "mean_from_the_starting_surface": {"r²SCAN+rVV10": -1.69, "RPBE": -1.05, "rev-vdW-DF2": -1.27, "HSE06": -1.47}, "methods_on_its_sign": "they agree", "mean_from_2_to_4_in_the_cell": {"r²SCAN+rVV10": -1.7, "RPBE": -1.05, "rev-vdW-DF2": -1.26, "HSE06": -1.49}}], "taking_off_an_atom": {"about": "The energy to take one atom of the surface into the gas, alone or with ligands from within 5 Å. PET-MAD-S ranked up to 12 unlike atoms that have enough within that reach, mostly with only their own and the nearest others, and DFT relaxed what the easiest of those left behind. That had no further search, so each value is an upper bound on its reaction's energy in this cell. A lone atom was taken from a modified site. Bonds and moves are net changes, since a like atom can drop into the hole. Only these products were tried.", "from_this_surface": [{"leaves_as": "GeF(g)", "its_unpaired_electrons_in_r²SCAN+rVV10": 1, "energy_eV": {"r²SCAN+rVV10": 4.97, "RPBE": 3.63, "rev-vdW-DF2": 4.19, "HSE06": 4.78}, "methods_on_the_sign": "they agree", "bonds_cut": {"Ge–Ge": 3}, "its_ligands": "It had 1 of its 1 ligand already.", "atoms_tried": 3, "largest_move_of_the_rest_Å": 1.49}, {"leaves_as": "GeF₂(g)", "its_unpaired_electrons_in_r²SCAN+rVV10": 0, "energy_eV": {"r²SCAN+rVV10": 3.48, "RPBE": 2.05, "rev-vdW-DF2": 2.51, "HSE06": 3.15}, "methods_on_the_sign": "they agree", "bonds_cut": {"Ge–F": 2, "Ge–Ge": 3, "Ge–H": 1}, "net_bonds_gained_by_the_rest": {"Ge–H": 1}, "its_ligands": "It had none of its 2 ligands, and took 2 from other atoms.", "atoms_tried": 1, "largest_move_of_the_rest_Å": 2.01}], "from_the_starting_surface": [{"leaves_as": "Ge(g)", "its_unpaired_electrons_in_r²SCAN+rVV10": 2, "energy_eV": {"r²SCAN+rVV10": 5.17, "RPBE": 4.04, "rev-vdW-DF2": 4.58, "HSE06": 4.93}, "methods_on_the_sign": "they agree", "bonds_cut": {"Ge–Ge": 3}, "atoms_tried": 4, "largest_move_of_the_rest_Å": 0.74}]}, "the_modified_layer": {"about": "All in r²SCAN+rVV10, as means over each group. For the surface's own atoms, two numbers are the values before and after the modification. Bonds are judged by distance. A back bond joins two of the starting surface's atoms, other than H and terminal groups, and counts as broken once it's 25% longer or another atom has gone into it. ICOHP (more negative for a stronger covalent bond, and not a bond energy) and the bond order ICOBI come from our DFT code's own, still provisional projection, and compare only between bonds of the same elements. Bader's charges are left out where their basins are in doubt. Löwdin's depend on the projection, and show only trends.", "added_atoms": [{"atoms": "4 F, bonded to 1 Ge", "height_over_those_Å": 1.64, "Bader_charge_e": -0.71, "Löwdin_charge_e": -0.47, "F–Ge": {"length_Å": 1.752, "ICOHP_eV": -6.8, "ICOBI": 0.67}}, {"atoms": "4 H, bonded to 1 Ge", "height_over_those_Å": 1.44, "Bader_charge_e": -0.26, "Löwdin_charge_e": 0.02, "H–Ge": {"length_Å": 1.53, "ICOHP_eV": -6.15, "ICOBI": 0.93}}], "lowest_and_highest_added_atom_over_the_starting_top_Å": [1.06, 1.16], "mean_distance_to_the_nearest_like_added_atom_Å": {"H": 5.37, "F": 5.44}, "the_surface's_atoms": [{"atoms": "4 Ge, bonded to 1 F of the added atoms", "rise_Å": -0.48, "Bader_charge_e": [0.1, 0.68], "change_of_Löwdin_charge_e": 0.69, "back_bonds_an_atom": {"before": 3.0, "kept": 3.0}, "kept_back_bonds": {"to": "Ge", "length_Å": [2.529, 2.467], "ICOHP_eV": [-4.59, -5.14], "ICOBI": [0.875, 0.856]}}, {"atoms": "4 Ge, bonded to 1 H of the added atoms", "rise_Å": 0.45, "Bader_charge_e": [0.03, 0.33], "change_of_Löwdin_charge_e": -0.1, "back_bonds_an_atom": {"before": 3.0, "kept": 3.0}, "kept_back_bonds": {"to": "Ge", "length_Å": [2.471, 2.461], "ICOHP_eV": [-5.13, -5.13], "ICOBI": [0.932, 0.884]}}], "broken_back_bonds_in_the_cell": 0}, "levels_eV": {"about": "The edges are the highest filled and lowest empty levels on the mesh, from the vacuum over the top face. The whole slab's are often states of its untreated back. They are a thin slab's, which may be surface states, and aren't the bulk's ionisation energy or electron affinity.", "edges": {"r²SCAN+rVV10": {"before": {"whole_slab": [-4.97, -4.65]}, "after": {"whole_slab": [-6.07, -4.67]}}, "HSE06": {"before": {"whole_slab": [-5.07, -4.41]}, "after": {"whole_slab": [-6.3, -4.53]}}}, "rise_of_the_vacuum_level_over_the_held_atoms'_potential": {"r²SCAN+rVV10": 0.98, "RPBE": 1.04, "rev-vdW-DF2": 1.07, "HSE06": 1.1}}, "other_structures": {"others_that_r²SCAN+rVV10_relaxed_to_within_0.01_to_0.2_eV_a_cell": 3}, "structure": {"about": "Relaxed in r²SCAN+rVV10, in Cartesian Å, and without its 48 deepest atoms.", "cell": [[11.313, 0.0, 0.0], [0.0, 11.313, 0.0], [0.0, 0.0, 29.0]], "added": ["F 2.94 2.72 12.83", "F 8.59 8.38 12.83", "F 2.72 8.60 12.83", "F 8.38 2.94 12.83", "H 5.80 5.51 12.73", "H 0.15 11.17 12.73", "H 5.51 0.15 12.73", "H 11.17 5.81 12.73"], "others": ["Ge 0.51 10.81 11.29", "Ge 6.16 5.15 11.29", "Ge 5.15 0.51 11.29", "Ge 10.81 6.17 11.29", "Ge 3.38 2.28 11.20", "Ge 9.04 7.93 11.20", "Ge 2.28 9.04 11.19", "Ge 7.93 3.38 11.19", "Ge 1.47 1.33 10.00", "Ge 7.12 6.98 10.00", "Ge 6.98 1.47 10.00", "Ge 1.33 7.12 10.00", "Ge 4.33 4.19 10.00", "Ge 9.99 9.85 10.00", "Ge 4.19 9.99 10.00", "Ge 9.85 4.33 10.00", "Ge 5.66 8.49 8.70", "Ge 0.00 2.83 8.70", "Ge 8.49 0.00 8.70", "Ge 2.83 5.66 8.70", "Ge 2.83 0.00 8.45", "Ge 8.48 5.66 8.45", "Ge 5.66 2.83 8.45", "Ge 0.00 8.49 8.45"]}, "run_times": ["r²SCAN+rVV10 relaxation of the starting surface in our DFT code, with other functionals' single points (72 atoms): 644 s on 16 vCPUs (AMD EPYC).", "r²SCAN+rVV10 relaxations of a gas in our DFT code, with other functionals' single points, 4 runs (1 to 3 atoms): 365 to 1,851 s each on 8 vCPUs (AMD EPYC).", "r²SCAN+rVV10 relaxations with the treatment undone, in our DFT code (72 atoms): 192 s on 16 vCPUs (Intel Xeon).", "r²SCAN+rVV10 relaxations of the surfaces that products leave behind, in our DFT code, with other functionals' single points (71 atoms): 2,861 s on 16 vCPUs (AMD EPYC).", "HSE06 single points in our DFT code, from r²SCAN+rVV10's states, 2 runs (71 to 80 atoms): 110 to 132 s each on one H200.", "basin hopping on the learned potentials PET-MAD-XS and PET-MAD-S (1.6), 2 runs (80 atoms): 1,257 to 1,357 s each on 16 vCPUs (AMD EPYC).", "r²SCAN+rVV10 relaxations of a coverage's candidates in our DFT code, with other functionals' single points (80 atoms): 3,431 s on 16 vCPUs (AMD EPYC).", "relaxations with a learned potential, and not DFT, 2 runs (80 atoms): 1 s each on one shared H100.", "r²SCAN+rVV10 relaxations of the surfaces that products leave behind, in our DFT code, with other functionals' single points (78 atoms): 4,637 s on 32 vCPUs (AMD EPYC).", "a look for atoms to remove, on the learned potential PET-MAD-S (1.6): 58 s on 32 vCPUs (AMD EPYC 9755)."]}